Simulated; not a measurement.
{"formula": "Cd2OSe", "space_group": "Cmc2_1", "property": "phonon spectrum", "method": {"name": "harmonic phonons by finite displacements in r²SCAN", "program": "The DFT code for the forces and phonopy 4.13 for the interpolation, with our own scripts for the force constants and sums", "known_error": "In our tests on crystals that r²SCAN makes metals without moments, the entropy at 298 K was typically 2% from the measured one and at worst 13% too low (13 crystals), the highest optical frequency at Γ, without any longitudinal shift, typically 4% and at worst 14% (14), and the zone's boundary wasn't tested."}, "notes": ["The force constants are from frozen waves at 6 distinct wavevectors, on a superlattice that is at least 7 Å across. The softest waves were calculated again with more k-points.", "The electrons are smeared by 0.15 eV, which weakens any anomaly that comes from the Fermi surface.", "The sums over the modes are given whether or not the crystal survives to each temperature, and leave out anharmonicity, thermal expansion and the electrons' part.", "On a superlattice under 10 Å across the displacements at 0 K may be off by 5% or more.", "The k-points can move a metal's low modes far: in our tests a denser mesh raised one by half in one metal, and made a large imaginary one real in another.", "An instability that the Fermi surface causes between the calculated wavevectors could be missed, as could a weak one to a uniform strain.", "The Debye temperature is that of a Debye spectrum with the same mean frequency, and can lie far from the usual one, which rests on the sound waves.", "Wavevectors q are in the reciprocal axes of the conventional cell. After ≡ comes the shortest equivalent one."], "caution": "Some of these results are doubtful; see the notes after them.", "values": {"has_imaginary_modes": false, "highest_frequency_cm-1": 489, "optical_frequencies_at_gamma_cm-1": [36, 46, 54, 63, 75, 91, 117, 121, 128, 133, 139, 139, 157, 175, 177, 288, 295, 380, 402, 451, 451], "frequencies_at_zone_boundary_cm-1": {"q = (1, 0, 0) ≡ (0, 1, 0)": [18, 37, 39, 41, 52, 62, 71, 89, 94, 97, 103, 126, 129, 136, 158, 165, 173, 187, 285, 293, 387, 419, 463, 489], "q = (0, 0, 1/2)": [27, 27, 34, 34, 54, 54, 69, 69, 96, 96, 127, 127, 131, 131, 165, 165, 184, 184, 291, 291, 402, 402, 460, 460], "q = (1/2, 1/2, 1/2)": [32, 32, 59, 59, 73, 73, 83, 83, 90, 90, 137, 137, 155, 155, 162, 162, 193, 193, 354, 354, 394, 394, 452, 452], "q = (1, 0, 1/2) ≡ (0, 1, 1/2)": [35, 35, 40, 40, 58, 58, 65, 65, 107, 107, 128, 128, 135, 135, 146, 146, 187, 187, 289, 289, 406, 406, 473, 473], "q = (1/2, 1/2, 0)": [52, 57, 62, 65, 70, 70, 80, 85, 87, 100, 125, 125, 142, 157, 157, 170, 191, 197, 356, 368, 382, 402, 451, 453]}, "dispersion_cm-1": {"(ζ, 0, 0)": {"ζ = 0": [0, 0, 0, 36, 46, 54, 63, 75, 91, 117, 121, 128, 133, 139, 139, 157, 175, 177, 288, 295, 380, 402, 451, 451], "ζ = 1/4*": [24, 26, 35, 63, 72, 75, 84, 93, 95, 95, 110, 130, 134, 157, 157, 161, 174, 176, 322, 335, 381, 399, 448, 451], "ζ = 1/2*": [51, 61, 62, 64, 68, 71, 78, 83, 92, 98, 125, 125, 141, 156, 158, 170, 191, 197, 356, 368, 382, 401, 451, 453], "ζ = 3/4*": [41, 46, 46, 61, 69, 72, 84, 89, 103, 104, 124, 131, 147, 158, 161, 162, 166, 177, 321, 329, 385, 414, 459, 471], "ζ = 1": [18, 37, 39, 41, 52, 62, 71, 89, 94, 97, 103, 126, 129, 136, 158, 165, 173, 187, 285, 293, 387, 419, 463, 489]}, "(0, ζ, 0)": {"ζ = 0": [0, 0, 0, 36, 46, 54, 63, 75, 91, 117, 121, 128, 133, 139, 139, 157, 175, 177, 288, 295, 380, 402, 451, 451], "ζ = 1/4*": [4, 5, 22, 46, 46, 53, 62, 74, 90, 112, 123, 128, 132, 137, 145, 159, 175, 176, 287, 294, 381, 406, 448, 459], "ζ = 1/2*": [9, 17, 44, 46, 49, 59, 62, 70, 91, 106, 119, 127, 131, 136, 153, 162, 174, 179, 286, 294, 384, 414, 452, 472], "ζ = 3/4*": [15, 29, 41, 49, 50, 65, 66, 77, 92, 101, 111, 127, 130, 136, 157, 165, 173, 184, 285, 293, 386, 418, 460, 484], "ζ = 1": [18, 37, 39, 41, 52, 62, 71, 89, 94, 97, 103, 126, 129, 136, 158, 165, 173, 187, 285, 293, 387, 419, 463, 489]}, "(0, 0, ζ)": {"ζ = 0": [0, 0, 0, 36, 46, 54, 63, 75, 91, 117, 121, 128, 133, 139, 139, 157, 175, 177, 288, 295, 380, 402, 451, 451], "ζ = 1/8*": [11, 11, 28, 36, 45, 57, 60, 75, 85, 116, 122, 128, 133, 139, 145, 156, 176, 178, 288, 294, 384, 403, 451, 453], "ζ = 1/4*": [19, 20, 34, 42, 53, 54, 61, 74, 75, 113, 124, 129, 132, 136, 156, 158, 178, 181, 289, 294, 391, 404, 453, 457], "ζ = 3/8*": [24, 28, 31, 38, 51, 60, 65, 72, 80, 106, 125, 130, 131, 132, 163, 164, 181, 184, 290, 293, 398, 404, 457, 461], "ζ = 1/2": [27, 27, 34, 34, 54, 54, 69, 69, 96, 96, 127, 127, 131, 131, 165, 165, 184, 184, 291, 291, 402, 402, 460, 460]}}, "density_of_states": {"bin_width_cm-1": 25, "percent_of_modes": [1, 10, 15, 11, 6, 12, 12, 7, 0, 0, 0, 2, 2, 2, 2, 5, 3, 1, 7, 0]}, "mean_frequency_cm-1": 177, "mean_frequency_by_element_cm-1": {"Cd": 104, "O": 373, "Se": 128}, "debye_temperature_of_the_mean_frequency_K": 340, "widest_gap_cm-1": 88, "branch_groups": [{"branches": 18, "range_cm-1": [0, 197], "kinetic_energy_percent": {"Cd": 65, "Se": 33}}, {"branches": 2, "range_cm-1": [285, 368], "kinetic_energy_percent": {"O": 93}}, {"branches": 2, "range_cm-1": [380, 419], "kinetic_energy_percent": {"O": 92}}, {"branches": 2, "range_cm-1": [448, 489], "kinetic_energy_percent": {"O": 94}}], "zero_point_energy_meV_per_atom": 32.9, "vibrational_free_energy_meV_per_atom": {"50 K": 32, "100 K": 26, "200 K": 2, "298 K": -32, "600 K": -177, "1000 K": -430}, "vibrational_entropy_J_per_K_mol_atoms": {"50 K": 6.7, "100 K": 15.7, "200 K": 28.6, "298 K": 37.4, "600 K": 54.0, "1000 K": 66.6}, "isochoric_heat_capacity_J_per_K_mol_atoms": {"50 K": 9.8, "100 K": 16.0, "200 K": 21.0, "298 K": 22.9, "600 K": 24.4, "1000 K": 24.7}, "isochoric_specific_heat_at_298_K_J_per_g_K": 0.286, "mean_on_site_force_constant_N_per_m": {"Cd": 102, "O": 140, "Se": 89}, "rms_displacement_along_one_axis_at_298_K_Å": null, "rms_displacement_along_one_axis_at_0_K_Å": {"Cd": 0.046, "O": 0.061, "Se": 0.048}, "rms_displacement_by_axis_at_298_K_Å": null}, "structure": {"cell": {"a": 3.766, "b": 13.794, "c": 6.265}, "sites": [["Cd", "4a", 0, 0.0579, 0], ["Cd", "4a", 0, 0.3334, 0.0806], ["O", "4a", 0, 0.081, 0.6556], ["Se", "4a", 0, 0.3227, 0.651]], "relaxed_in": "r²SCAN", "starting_structure": "a calculated one from the Open Quantum Materials Database"}, "ground_state": {"method": "r²SCAN", "program": "dft", "energy_above_hull_meV_per_atom": 109, "magnetic_order": "none"}, "notes_on_the_results": {"notes": ["The zone's boundary is listed only where a wave doubles the cell. The softest mode there has 67% of its kinetic energy on Cd and 23% on Se, and moves the atoms mostly along a. O moves furthest.", "In the interpolation, a few waves near zero frequency give 12% of the atoms' mass-weighted mean square displacement when warm. So the displacements at 298 K are unsettled and may be far off, and those at 0 K and the sums at 50 to 200 K are less sure than the rest.", "It's calculated as a metal, without LO–TO splitting, so if the real crystal has a gap, the top of each band of modes may be too low.", "The dispersion's lines are in the reciprocal axes of the conventional cell, and run from Γ up to the wave that doubles the primitive cell. A point with * is interpolated, which is least sure for the lowest branches, and can make a real mode imaginary. On a superlattice under 10 Å across, a low mode with * can be off by half or more, as one was in our test of HfVGe. Here the interpolation may well make the lowest modes too soft.", "The remaining notes are on the crystal's structure and ground state.", "Another structure of this formula, one from Alexandria in space group I-42d, lies 25 meV per atom below the crystal.", "The ground state's bands, in r²SCAN, touch or overlap only slightly, and that functional can close a real gap."]}, "run_times": {"this_property": ["r²SCAN single point (8 atoms, 640 k-points): 55 s on 4 vCPUs (AMD EPYC).", "r²SCAN single point, 81 runs: from 17 s (8 atoms, 640 k-points) to 5.6 min (16 atoms, 648 k-points) on 16 vCPUs, summing to 91 min.", "phonopy, phonon spectrum and thermal properties from given force constants (8 atoms): 1 s on 4 vCPUs (AMD EPYC).", "phonopy, phonon density of states from given force constants (8 atoms): 1 s on 4 vCPUs (AMD EPYC).", "phonopy, phonon dispersion from given force constants (8 atoms): 1 s on 4 vCPUs (AMD EPYC).", "Together these used 24 vCPU-hours."]}}